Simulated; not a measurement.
{"formula": "YSc8", "space_group": "I4/mmm", "property": "a calculation that gave no result", "of": {"calculation": "magnetocrystalline anisotropy", "settings": {"functional": "r2SCAN", "self-consistent": false}}, "method": {"name": "magnetocrystalline anisotropy, for the crystal as relaxed in r²SCAN", "program": "dft"}, "notes": ["The remaining notes are on the crystal's structure and ground state.", "r²SCAN can give a metal moments that are too large, or that the real one lacks, and can choose the wrong order."], "structure": {"cell": {"a": 10.039, "c": 4.726}, "sites": [["Y", "2a", 0, 0, 0], ["Sc", "8h", 0.3283, 0.3283, 0], ["Sc", "8i", 0.3367, 0, 0]], "relaxed_in": "r²SCAN", "starting_structure": "a calculated one from the Alexandria database"}, "ground_state": {"method": "r²SCAN", "program": "dft", "energy_above_hull_meV_per_atom": 85, "magnetic_order": "ferromagnetic"}, "notes_on_the_results": {"notes": ["The anisotropy is not settled, since the spins' response to spin–orbit coupling could not be solved."]}, "run_times": {"this_calculation": ["r²SCAN single point with force-theorem magnetic anisotropy, stopped by an error (9 atoms, 192 k-points, spin-polarised): 4.2 min on 16 vCPUs (Intel Xeon)."]}}